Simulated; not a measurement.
{"formula": "MgAuF6", "space_group": "C2/c", "property": "Bader charges", "method": {"name": "r²SCAN, with Bader's analysis of the density", "program": "our DFT code", "known_error": "In our tests on over 100 crystals, our DFT code's and VASP's mean charges of an element differed by 0.01 e in the median, and by about 0.3 e at most, in perchlorates, where our DFT code's match a calculation with all the electrons."}, "notes": ["Sites are numbered by element in the order of the structure's list, and are given only where an element's atoms differ by 0.05 e or more.", "A Bader charge is not an oxidation state: in a salt it's usually smaller, and in an alloy it also counts how the atoms share the space.", "Our own script averages the atoms' charges, and gives any maximum of the density on a bond between two like atoms of a non-metal or metalloid to those atoms.", "The values leave out spin–orbit coupling.", "The remaining notes are on the crystal's structure and ground state.", "r²SCAN can choose the wrong magnetic order, or give one to a crystal that really has none."], "caution": "The crystal's structure or ground state is in some doubt; see the notes after the results.", "values": {"mean_charges_e": {"Mg": 1.8, "Au": 1.96, "F": -0.63}, "charges_of_unlike_sites_e": {"F1": -0.6, "F2": -0.6, "F3": -0.68}, "mean_basin_volumes_Å3": {"Mg": 4.6, "Au": 12.8, "F": 13.7}}, "structure": {"cell": {"a": 4.888, "b": 8.642, "c": 9.437, "beta": 90.93}, "sites": [["Mg", "4e", 0, 0.3241, 0.25], ["Au", "4a", 0, 0, 0], ["F", "8f", 0.1579, 0.1549, 0.3762], ["F", "8f", 0.177, 0.4863, 0.3783], ["F", "8f", 0.1836, 0.1723, 0.8692]], "relaxed_in": "r²SCAN", "starting_structure": "a calculated one from the Alexandria database"}, "ground_state": {"method": "r²SCAN", "program": "our DFT code", "energy_above_hull_meV_per_atom": 72, "magnetic_order": "antiferromagnetic"}, "notes_on_the_results": {"notes": ["The remaining notes are on the crystal's structure and ground state.", "The crystal's relaxation began in space group P-31c with 16 atoms in the primitive cell, and didn't keep that symmetry.", "Without a U, the gap in r²SCAN of a compound with moments on an open d shell can be several times too narrow."]}, "run_times": {"this_property": ["Our DFT code, r²SCAN single point with Bader charges (16 atoms, 240 k-points, spin-polarised): 37 s on 16 vCPUs (AMD EPYC)."]}}